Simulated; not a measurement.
{"material": "amorphous SiO₂/largely crystalline HfO₂ with an oxide layer of 50% Bi and 50% Zr", "family": "dipole layers between amorphous silica and largely crystalline hafnia", "design": {"dopant": "Bi", "codopant": "Zr", "share": 50}, "added_cations_1e14_per_cm2": {"Bi": 3.63, "Zr": 3.63}, "method": "Learned potentials made this structure. NEP89 quenched the two films, and PET-MAD relaxed them, and then, with every mass set to 25 u, melted the middle of the stack at 5000 K, held it at 3200 K for 4.5 ps, cooled it to 1400 K in 9 ps and then to 100 K, and relaxed it. r²SCAN at 500 eV (PAW, Γ point, dipole correction) then relaxed it for up to 12 steps, towards 0.12 eV/Å. Atoms tagged 0 stayed where the potentials put them, and those tagged 2 moved as one body. The undoped stacks' and crystalline oxides' values were calculated beforehand in the DFT code, with the same PAW files. A threshold shift is the vacuum step of a blank, which is the same stack with a layer of HfO₂, less this stack's.", "check_against_measurements": "This method missed its check: for six elements, differences between mean shifts were 0.32 V off, where 0.25 was allowed and predicting no change gives 0.44. That supports a large change's direction, and not its size. The other quantities are unchecked. No measured shift was compared for Bi. No measured shift was compared for Zr.", "limits": "There is no silicon channel, gate metal or fixed charge, and the layer was put at the interface by hand. The potentials have no explicit long-range electrostatics. PET-MAD's energies favour large dipoles more than r²SCAN's do, so it probably exaggerates differences between layers. The slab's free faces can set its gap. The melt's height is fixed by an assumed volume for each oxide, which the added thickness mostly repeats.", "note": "This is one small glass. Its step scatters from glass to glass by 0.6 to 1.2 V, depending on the layer, so only the mean of many is a prediction. A state's shares are as the DFT code divides it among the atoms, and another division would give other shares.", "zero_of_the_shifts": "The blank only adds HfO₂ to HfO₂, which should shift nothing, yet its vacuum step lies 0.26 ± 0.05 V from that of the stack with no layer, for an unknown cause. So the zero of these shifts is unsure by about that much, and those from the blank were mostly more negative than the measured ones.", "threshold_shift_of_all_cells_V": {"mean": -0.333, "standard_error": 0.068, "cells": 127, "mean_from_the_stack_with_no_layer": -0.069}, "r2SCAN": {"vacuum_step_hafnia_less_silica_eV": -0.697, "slab_gap_eV": 2.986, "highest_filled_state_shares": {"Si": 0.0, "O": 0.92, "Hf": 0.05, "Zr": 0.01, "Bi": 0.02}, "lowest_empty_state_shares": {"Si": 0.03, "O": 0.41, "Hf": 0.0, "Zr": 0.03, "Bi": 0.53}, "threshold_shift_V": -1.156, "largest_force_left_eV_per_angstrom": 0.05, "dopants": {"Bi": {"effective_coordination_number": 3.56, "oxygen_bond_angstrom": 2.186, "share_of_its_oxygens_on_Si": 0.36, "share_of_its_oxygens_on_Hf": 0.57}, "Zr": {"effective_coordination_number": 5.92, "oxygen_bond_angstrom": 2.122, "share_of_its_oxygens_on_Si": 0.32, "share_of_its_oxygens_on_Hf": 0.63}}, "Si_O_Si_bridges": 42, "oxygens_on_one_Si": 12, "O_O_bonds": 0}, "structure_from_the_learned_potentials": {"cell_angstrom": [10.5, 10.5, 29.0], "elements": "Si Si Si O O O O O Si O O O O O O O O O Si O Si O O O Si O O O O O Si O Si O O Si Si O Si Si Si O O O Si O O O Si O O Si O Si Si O O O O O O O O Si O O O Si Si O Si Si Hf O O Hf Hf O Hf O O O O O O Hf O Hf O Hf Hf O O Hf Hf O O O O Hf O O Hf O O O O Hf Hf Hf O Hf O O O O O Hf O O O O O Hf O Hf Hf O Hf O O O Hf O Hf O O O O O Hf O O O O O Zr Bi O O O Zr O O O O O Zr O Zr Bi O Bi O O Bi", "tags": "1010001100100101101101001010101101011000111101100110110100011001010110001221222122211212222212121222111211211122111121211121212211112222212111211111111111111111111111", "positions_angstrom": [[4.632, 4.11, 11.029], [5.356, 6.507, 5.694], [5.445, 1.778, 9.073], [4.18, 5.397, 5.534], [1.628, 4.806, 5.462], [1.114, 8.47, 7.628], [6.027, 4.355, 11.852], [6.529, 6.877, 11.8], [8.049, 5.33, 5.906], [6.78, 2.412, 8.359], [9.633, 2.202, 13.006], [6.089, 2.103, 5.842], [2.906, 4.525, 7.758], [2.305, 5.284, 15.389], [0.042, 10.028, 5.83], [9.459, 1.641, 10.284], [3.878, 7.219, 11.799], [6.75, 5.894, 5.101], [2.988, 5.586, 8.974], [5.86, 0.587, 10.09], [1.043, 8.726, 6.036], [5.448, 7.958, 9.638], [2.514, 9.02, 5.477], [9.442, 9.755, 8.162], [0.353, 1.754, 9.378], [4.476, 9.098, 7.381], [3.479, 4.216, 12.184], [7.927, 3.803, 6.415], [2.431, 9.805, 12.025], [8.487, 1.21, 6.612], [0.375, 4.628, 10.181], [10.252, 10.388, 12.029], [0.017, 8.71, 8.786], [1.821, 2.243, 13.51], [3.513, 2.834, 5.821], [1.599, 4.002, 16.123], [9.187, 1.123, 11.843], [0.571, 7.324, 5.376], [4.574, 1.642, 6.194], [4.758, 7.742, 8.214], [6.455, 5.609, 12.844], [0.884, 3.252, 9.558], [4.713, 2.79, 10.111], [7.977, 5.477, 13.454], [0.358, 5.767, 5.815], [1.43, 0.819, 10.126], [0.744, 8.878, 10.202], [5.62, 6.753, 7.277], [9.351, 6.058, 8.341], [1.606, 5.657, 9.843], [9.387, 4.969, 9.534], [4.083, 9.208, 5.8], [4.26, 5.246, 9.925], [0.335, 2.273, 14.148], [9.804, 0.37, 7.034], [9.567, 7.439, 9.115], [4.896, 7.964, 5.075], [0.142, 5.61, 7.436], [4.504, 1.344, 7.798], [7.618, 0.657, 12.037], [1.628, 9.142, 14.652], [0.369, 1.413, 7.738], [4.37, 0.25, 5.376], [5.306, 7.785, 11.235], [9.456, 5.36, 5.08], [3.323, 0.415, 15.076], [3.315, 7.041, 8.381], [1.137, 10.116, 11.178], [6.012, 0.326, 11.699], [8.207, 6.273, 7.227], [3.06, 4.377, 6.134], [7.349, 2.369, 6.823], [6.536, 7.332, 18.38], [9.939, 5.219, 23.868], [6.443, 8.026, 23.924], [8.362, 10.385, 19.725], [1.193, 9.177, 23.493], [9.941, 10.469, 23.87], [8.19, 3.926, 23.498], [10.026, 6.473, 20.21], [1.191, 7.707, 22.102], [1.19, 5.183, 21.91], [2.94, 5.219, 23.864], [0.683, 8.941, 17.014], [1.534, 0.985, 17.986], [2.941, 1.344, 22.394], [0.976, 6.619, 13.548], [8.193, 9.176, 23.497], [6.438, 2.776, 23.925], [6.44, 1.34, 22.399], [1.19, 3.927, 23.492], [8.189, 2.456, 22.111], [6.642, 6.419, 16.407], [2.942, 6.593, 22.394], [8.203, 4.699, 19.769], [4.699, 10.432, 21.912], [8.028, 8.587, 18.86], [2.942, 8.029, 23.92], [4.696, 5.184, 21.912], [4.691, 3.927, 23.495], [6.444, 3.596, 20.017], [3.027, 6.315, 20.317], [1.133, 0.129, 19.786], [8.192, 7.706, 22.108], [10.234, 9.247, 19.563], [8.386, 6.126, 18.244], [8.19, 5.18, 21.914], [3.246, 7.559, 18.74], [1.13, 5.044, 19.721], [5.051, 7.443, 15.592], [4.694, 7.708, 22.106], [9.939, 1.341, 22.397], [2.683, 9.286, 19.584], [2.864, 3.846, 19.874], [6.51, 6.217, 20.191], [3.297, 7.837, 16.716], [8.19, 10.431, 21.915], [6.354, 2.259, 18.256], [6.44, 5.217, 23.871], [9.888, 1.136, 20.274], [10.055, 6.703, 16.295], [4.714, 3.541, 18.124], [1.189, 10.432, 21.91], [1.469, 0.073, 16.103], [9.944, 8.029, 23.92], [4.529, 10.358, 19.83], [4.695, 9.177, 23.495], [1.189, 2.456, 22.103], [2.986, 2.499, 18.363], [2.907, 1.24, 20.273], [6.446, 0.822, 20.14], [7.777, 3.679, 17.889], [6.442, 6.591, 22.398], [4.692, 2.458, 22.105], [9.94, 6.592, 22.396], [6.442, 10.467, 23.873], [2.942, 10.47, 23.863], [5.987, 8.795, 16.942], [2.939, 2.779, 23.918], [3.339, 7.474, 14.332], [4.767, 4.828, 19.789], [4.502, 1.037, 18.258], [9.941, 2.779, 23.922], [0.279, 3.603, 15.176], [2.632, 2.705, 16.184], [7.83, 0.699, 17.962], [2.932, 5.967, 13.124], [7.062, 10.426, 16.013], [5.28, 5.846, 13.962], [5.55, 9.259, 11.852], [0.115, 4.753, 11.769], [3.551, 9.487, 13.645], [0.066, 1.034, 15.18], [4.952, 0.939, 12.768], [1.39, 4.082, 17.739], [5.386, 8.994, 14.472], [5.099, 8.53, 19.354], [1.439, 7.392, 15.689], [1.367, 6.688, 18.363], [9.978, 7.584, 18.398], [9.666, 6.484, 12.44], [4.73, 6.197, 18.276], [8.352, 5.125, 16.261], [6.07, 1.721, 16.215], [10.009, 3.922, 19.828], [3.854, 2.337, 14.305]]}, "structure_after_r2SCAN": {"cell_angstrom": [10.5, 10.5, 29.0], "elements": "Si Si Si O O O O O Si O O O O O O O O O Si O Si O O O Si O O O O O Si O Si O O Si Si O Si Si Si O O O Si O O O Si O O Si O Si Si O O O O O O O O Si O O O Si Si O Si Si Hf O O Hf Hf O Hf O O O O O O Hf O Hf O Hf Hf O O Hf Hf O O O O Hf O O Hf O O O O Hf Hf Hf O Hf O O O O O Hf O O O O O Hf O Hf Hf O Hf O O O Hf O Hf O O O O O Hf O O O O O Zr Bi O O O Zr O O O O O Zr O Zr Bi O Bi O O Bi", "tags": "1010001100100101101101001010101101011000111101100110110100011001010110001221222122211212222212121222111211211122111121211121212211112222212111211111111111111111111111", "positions_angstrom": [[4.72, 4.081, 10.959], [5.356, 6.507, 5.694], [5.468, 1.744, 9.059], [4.18, 5.397, 5.534], [1.628, 4.806, 5.462], [1.114, 8.47, 7.628], [6.149, 4.291, 11.729], [6.719, 6.79, 11.627], [8.049, 5.33, 5.906], [6.78, 2.412, 8.359], [9.792, 2.254, 12.898], [6.089, 2.103, 5.842], [2.906, 4.525, 7.758], [2.57, 5.322, 15.185], [0.042, 10.028, 5.83], [9.551, 1.625, 10.228], [4.077, 7.223, 11.701], [6.75, 5.894, 5.101], [3.025, 5.577, 8.97], [5.975, 0.555, 10.022], [1.043, 8.726, 6.036], [5.552, 7.975, 9.563], [2.514, 9.02, 5.477], [9.442, 9.755, 8.162], [0.44, 1.76, 9.348], [4.476, 9.098, 7.381], [3.593, 4.201, 12.122], [7.927, 3.803, 6.415], [2.622, 9.768, 11.852], [8.487, 1.21, 6.612], [0.421, 4.62, 10.156], [10.426, 10.43, 12.005], [0.017, 8.71, 8.786], [2.017, 2.15, 13.35], [3.513, 2.834, 5.821], [1.854, 4.039, 15.905], [9.336, 1.137, 11.792], [0.571, 7.324, 5.376], [4.574, 1.642, 6.194], [4.758, 7.742, 8.214], [6.616, 5.549, 12.699], [0.954, 3.262, 9.52], [4.722, 2.725, 10.101], [8.134, 5.422, 13.3], [0.358, 5.767, 5.815], [1.537, 0.819, 10.049], [0.768, 8.882, 10.185], [5.62, 6.753, 7.277], [9.351, 6.058, 8.341], [1.655, 5.658, 9.849], [9.423, 4.959, 9.524], [4.083, 9.208, 5.8], [4.338, 5.21, 9.853], [0.54, 2.289, 13.987], [9.804, 0.37, 7.034], [9.571, 7.437, 9.118], [4.896, 7.964, 5.075], [0.142, 5.61, 7.436], [4.504, 1.344, 7.798], [7.774, 0.666, 11.986], [1.832, 9.178, 14.436], [0.369, 1.413, 7.738], [4.37, 0.25, 5.376], [5.505, 7.757, 11.153], [9.456, 5.36, 5.08], [3.558, 0.424, 14.934], [3.315, 7.041, 8.381], [1.276, 10.118, 11.112], [6.2, 0.28, 11.613], [8.207, 6.273, 7.227], [3.06, 4.377, 6.134], [7.349, 2.369, 6.823], [6.845, 7.358, 18.118], [10.249, 5.236, 23.577], [6.752, 8.043, 23.632], [8.672, 10.417, 19.44], [1.502, 9.194, 23.201], [10.251, 10.486, 23.578], [8.5, 3.943, 23.206], [10.351, 6.51, 19.934], [1.501, 7.724, 21.811], [1.499, 5.2, 21.619], [3.25, 5.236, 23.573], [0.903, 8.986, 16.797], [1.846, 1.007, 17.727], [3.251, 1.36, 22.103], [1.162, 6.657, 13.391], [8.503, 9.193, 23.206], [6.748, 2.793, 23.633], [6.75, 1.357, 22.108], [1.5, 3.944, 23.201], [8.498, 2.472, 21.819], [6.968, 6.473, 16.131], [3.252, 6.61, 22.103], [8.484, 4.699, 19.503], [5.009, 10.449, 21.62], [8.331, 8.62, 18.57], [3.252, 8.046, 23.628], [5.006, 5.2, 21.621], [5.001, 3.944, 23.203], [6.718, 3.605, 19.738], [3.328, 6.322, 20.026], [1.433, 0.142, 19.515], [8.501, 7.723, 21.817], [10.522, 9.27, 19.321], [8.671, 6.133, 17.998], [8.5, 5.197, 21.623], [3.542, 7.598, 18.493], [1.421, 5.071, 19.435], [5.277, 7.432, 15.418], [5.003, 7.724, 21.815], [10.248, 1.358, 22.106], [2.992, 9.318, 19.33], [3.163, 3.873, 19.587], [6.798, 6.225, 19.906], [3.537, 7.94, 16.506], [8.5, 10.448, 21.623], [6.651, 2.272, 17.973], [6.75, 5.234, 23.58], [10.192, 1.166, 19.973], [10.286, 6.749, 16.056], [5.011, 3.569, 17.834], [1.499, 10.449, 21.619], [1.674, 0.106, 15.872], [10.254, 8.046, 23.629], [4.842, 10.371, 19.554], [5.004, 9.194, 23.204], [1.498, 2.473, 21.812], [3.302, 2.505, 18.11], [3.218, 1.268, 19.984], [6.755, 0.851, 19.859], [8.081, 3.683, 17.622], [6.752, 6.608, 22.107], [5.001, 2.474, 21.814], [10.25, 6.609, 22.105], [6.751, 10.484, 23.582], [3.252, 10.486, 23.572], [6.24, 8.818, 16.723], [3.249, 2.796, 23.627], [3.541, 7.496, 14.183], [5.058, 4.857, 19.489], [4.813, 1.054, 17.984], [10.251, 2.796, 23.63], [0.548, 3.654, 14.955], [2.899, 2.761, 15.962], [8.103, 0.702, 17.662], [3.098, 5.97, 13.026], [7.29, 10.42, 15.727], [5.451, 5.824, 13.807], [5.876, 9.198, 11.763], [0.175, 4.733, 11.741], [3.754, 9.494, 13.486], [0.22, 1.087, 15.047], [5.09, 0.845, 12.651], [1.619, 4.119, 17.501], [5.596, 8.984, 14.296], [5.4, 8.536, 19.118], [1.675, 7.437, 15.52], [1.662, 6.723, 18.054], [10.249, 7.612, 18.158], [9.812, 6.514, 12.364], [5.022, 6.237, 17.951], [8.635, 5.141, 16.006], [6.326, 1.743, 15.917], [10.296, 3.96, 19.583], [4.101, 2.322, 14.128]]}, "run_times": ["melt and quench of 2 cells with the learned potential PET-MAD, 64 runs (166 atoms): 2,964 to 5,564 s each on 4 vCPUs (AMD EPYC).", "r²SCAN relaxation, 128 runs (166 atoms): 110 to 725 s each on 16 vCPUs (AMD EPYC, Intel Xeon).", "HSE06 single point, 4 runs (166 atoms): 494 to 808 s each on 16 vCPUs (AMD EPYC, Intel Xeon)."]}